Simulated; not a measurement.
{"formula": "Au7P10I", "space_group": "P-62m", "property": "orbital make-up of the electronic states", "method": {"name": "r²SCAN, with Löwdin's projections of the states", "program": "our DFT code", "known_error": "In our tests on 61 crystals, our DFT code and VASP agreed within 0.05 eV on a centre and 1 point on a share nine times in ten, but another choice of orbitals often changes a share by 10 to 60% of itself, and typically moves a centre by 0.1 eV, or by 0.3 for an early metal's d and 0.7 for a metal's p."}, "notes": ["Our DFT code projects the states on free atoms' orbitals, made orthogonal by Löwdin's method, and our own script averages over energy, so counts and shares are approximate.", "A shell's centre is the mean energy of the middle 80% of its filled states, over all its element's atoms, and its marks are the means around their 10% and 90% points. Its count includes its share of the bonds, so a formally empty shell has one too.", "Energies are from the valence-band top, and states are counted down to −12 eV, or −17 for P 3p and I 5p. A shell may have gaps between its marks, so its centre is a mean and needn't be a level. Weight in a distant band can pull a mark far out, and the centre too.", "The shares of the highest filled and the lowest empty state are means over any states that are degenerate with them. Those within 0.3 eV can differ, since a flatter band nearby can outweigh that state.", "These states are calculated without spin–orbit coupling, which would split Au 5d and I 5p.", "The remaining notes are on the crystal's structure and ground state.", "A real form can lie above another if it is made at high pressure or temperature. DFT can also misrank two forms, as r²SCAN puts rutile above anatase, and hcp Co above bcc."], "caution": "Some of these results are doubtful; see the notes after them.", "structure": {"cell": {"a": 6.224, "c": 11.288}, "sites": [["Au", "2c", "1/3", "2/3", 0], ["Au", "2e", 0, 0, 0.2711], ["Au", "3g", 0.448, 0, 0.5], ["P", "4h", "1/3", "2/3", 0.2058], ["P", "6i", 0.3749, 0, 0.2967], ["I", "1a", 0, 0, 0]], "relaxed_in": "r²SCAN", "starting_structure": "a calculated one from the Materials Project"}, "values": {"filled_shells": {"Au 5d": {"electrons_per_atom": 9.6, "centre_eV": -3.88, "lower_mark_eV": -5.8, "upper_mark_eV": -2.2}, "P 3p": {"electrons_per_atom": 3.5, "centre_eV": null, "lower_mark_eV": null, "upper_mark_eV": -1.1}, "I 5p": {"electrons_per_atom": 5.5, "centre_eV": -1.72, "lower_mark_eV": -4.2, "upper_mark_eV": -0.3}}, "shares_within_0.3_eV_of_the_valence_band_top_percent": {"I 5p": 45, "P 3p": 23, "Au 5d": 20, "the rest": 12}, "shares_within_0.3_eV_of_the_conduction_band_bottom_percent": {"P 3p": 36, "Au 5d": 5, "I 5p": 3, "the rest": 56}, "shares_of_the_highest_filled_state_percent": {"I 5p": 54, "Au 5d": 18, "P 3p": 16, "the rest": 12}, "shares_of_the_lowest_empty_state_percent": {"P 3p": 41, "Au 5d": 5, "I 5p": 2, "the rest": 52}}, "ground_state": {"method": "r²SCAN", "program": "our DFT code", "energy_above_hull_meV_per_atom": 15, "magnetic_order": "none"}, "notes_on_the_results": {"notes": ["Part of P 3p lies far down, among the s bands, which pull its lower mark down to −9.6 eV, and can pull its centre too, which comes out at −4.75 eV, so neither is given as a value.", "The rest of the states lies in shells that aren't named, such as most elements' outer s, or in no orbital, as between the atoms. At the conduction-band bottom it is so large that the named shells are a poor description. Most metals' empty p shells aren't projected on, so their neighbours' counts and shares take in part of that weight.", "The remaining notes are on the crystal's structure and ground state.", "The crystal lies 15 meV per atom above another structure of this formula, a measured one (COD 2105398) in space group P-31m.", "In our tests on compounds of Rh, Ir, Pd, Pt or Au with oxygen or a halogen, so narrow a gap in r²SCAN was typically 45 to 65% narrower than HSE06's, which may itself be too wide."]}, "run_times": {"this_property": ["Our DFT code, r²SCAN single point with density of states (18 atoms, 108 k-points, 605-point k-mesh for the density of states): 48 s on 16 vCPUs (AMD EPYC)."]}}